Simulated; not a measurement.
{"film": "amorphous In–Sn–Zn oxide (In:Sn:Zn = 1:1:1)", "defect": "an oxygen vacancy", "series": "Oxygen vacancies in amorphous In–Sn–Zn oxide (In:Sn:Zn = 1:1:1), from site to site", "method": "Plane-wave PAW DFT in our DFT code, at the one k-point (¼, ¼, ¼) and at the film's own fixed lattice. r²SCAN found the structures, with the middle of a smooth cutoff at 330 eV in the searches and then at 540 eV. HSE06, DD-PBE0 and HISS are single points at those structures, at 510 eV. DD-PBE0 has 1/ε∞ = 0.256 of exact exchange, by the film's calculated ε∞, and HISS is a double range-separated hybrid. An even number of electrons was relaxed without spin, and then tested for a lower magnetic state in r²SCAN, but in the hybrids only at saddles with a narrow gap. \"HSE06, relaxed\" is no single point, but has each structure converged again in HSE06. At each charge DFT relaxed starting structures about the site, and for a full shell that stayed there a learned potential proposed more. The lowest form at the site was taken, which needn't be the lowest in the cell. Where hops were searched, it then settled, step by step, into any lower minimum that it reaches with its electrons kept, either over less than 0.2 eV or, if that minimum is no hop away, by a way no higher than its lowest hop. Values are for the settled form unless they say otherwise. A vacancy lies at that O site of the perfect film which is left over when all O are matched to those by the least movement, so it can move while trapped electrons stay on some of the same metals. An ionised one often settles at another site, and its main level then includes that move. Annealing, which wasn't done, would let an ionised one find lower sites and the glass close up further about it, and so raise its levels. Where no other start held two electrons, some moved metals or an O by 1 to 3 Å to make room for them, and how fast such a form arises is unknown. A formation energy has the Fermi level at the conduction edge, counts O from ½O₂ and H from ½H₂ at rest, and has Kumagai and Oba's correction for a charge's images. A level (q/q′) is the Fermi level at which those charges tie. Levels are counted from the same method's conduction edge in the perfect cell, with its atoms at rest, so a negative one is in the gap and a positive one in the band. That edge is at Γ, from a 2×2×2 mesh. Electrons that spread over more than a quarter of the atoms are the band's, and give no value. Atoms' shares and charges, lengths and harmonic wavenumbers are r²SCAN's. A free energy adds the ideal gas and three modes for each atom that comes or goes, and no other change in the film's vibrations or edges. To see whether the glass itself had relaxed, each full shell's form was undone, with any missing O put back in the best of up to 25 holes. A form one hop away wasn't, and may include such a gain. It's the end of one of the lowest few hops, and others may end lower. A metal counts as bonded to O and to H within 2.65 and 2.45 Å for In, 2.6 and 2.35 Å for Sn and 2.5 and 2.25 Å for Zn. A bond to O is broken or made if it passes that by 0.15 Å on both sides. Coordinates are in Å from the O, the vacant site, the H or the middle of two H.", "film's_making": "The film is modelled by 6 cubic and periodic cells of 150 atoms, with no surface and no hydrogen of their own. They're fully oxidised (In at +3, Sn at +4, Zn at +2), so no cation dopes them, and they have no carriers. A learned potential cooled each from a melt, at 30 K/ps from 1,900 to 700 K, at no pressure. Its cations began mixed at random, and cells so small can't show whether they would separate. 1 more of this film's cells was dropped for beginning to crystallise. r²SCAN relaxed the cells to zero pressure, though a cube keeps a shear stress, mostly of 1 to 2 GPa, and aged them: it put a vacancy (neutral, and +2) or a proton at each O, or a hydride beside each metal atom, relaxed, undid that and relaxed again, and kept forms that were over 0.04 eV lower with no O–O or metal–metal bond. A wider search can still find lower ones. A sputtered or ALD film isn't made so, and its structure may differ.", "known_errors": "A random sample of defects was repeated, across some tens of amorphous oxides of In or Sn with various other cations. At the same structures, 34 r²SCAN levels differed in VASP by 0.03 eV, and 70 formation energies by 0.05 (root mean squares; 2 and 4% of the gap). From each method's conduction edge, 136 levels lay on average 0.53 eV higher in r²SCAN than in the RPA with G₀W₀'s edge, and 0.38 higher in HSE06 (20 and 14% of G₀W₀'s gap). DD-PBE0's and HISS's differed from the RPA's by 2 and 4% of it (root mean squares), though their gaps are 19 and 23% wider. None of those was a one-electron level, or that of a hydroxyl's own search. The following tests are of the same methods in amorphous In–Ga–Zn oxides, and not in this film. At 34 sites r²SCAN's search was repeated with twice the effort and another seed. Of their 60 forms, 49 kept their energy within 0.05 eV. Seven came out lower, by up to 0.4 eV (about 30% of r²SCAN's gap), and four higher, by up to 0.75. Forms in five compositions were relaxed again in cells eight times as large, in r²SCAN at the lower cutoff and with no new search. Some bare vacancies then gave their electrons to the band, and fell by 0.4 to 1.5 eV (30% of r²SCAN's gap or more), so the small cell can hold forms that a film wouldn't. They were all three neutral ones whose filled level lay within 0.3 eV of the conduction edge, three of 13 from there to 0.7, and seven of nine at +1 within 0.6, but none of 13 deeper forms. With electrons kept at the defect, 39 levels moved by 0.05 eV (root mean square; 4% of that gap), and 81 formation energies by 0.06, but 20 others, in which more than five atoms move over 0.5 Å, by 0.18 (15%). Where the ionised vacancy barely stays at its site, how far it settles depends on the search. ", "lab_check": "Nothing that this method gives for defects in this film has been checked against measurements. Against six measured amorphous oxides with Sn or Mg, HSE06's gaps were on average 31% too narrow, and HISS's and DD-PBE0's 12 and 15% off (root mean squares). What follows is of the same method in oxides of In, Ga and Zn alone. We found no measured thermodynamic level or formation energy of this defect in an amorphous film, so those and their trends with composition are unchecked. In crystalline ZnO, each method makes the vacancy deep, with no stable +1 charge, as is observed. Its filled level's depth there was 32% (1.0 eV) less than its absorption peak's energy in HSE06, which misses our bar of 0.8 eV, and 9 to 11% less in DD-PBE0 and HISS. With no bar set, 53 neutral vacancies' filled levels in amorphous InGaZnO₄ were compared with the mean optical depths of states in two sorts of transistor, which were put down to vacancies only by comparison with DFT. On average HSE06's were 17 and 31% too shallow, DD-PBE0's 36 and 13% too deep, and HISS's within 15%. HSE06's gap of amorphous InGaZnO₄ is 21% under measured ones, and DD-PBE0's and HISS's are 8 to 9% over.", "cell": {"atoms": "In20 Sn20 Zn20 O90", "side_Å": 12.47, "film's_density_g/cm³": 6.49}, "site": "cell 5, site 131 (InSn2), an O that was chosen at random, apart from its cell's others", "that_O_in_the_perfect_film": {"its_metals_(and_how_many_O_each_has)": "Sn at 2.04 Å (6 O), Sn at 2.07 Å (6 O), In at 2.15 Å (5 O)", "Bader_charge_e": -1.3, "electron's_potential_energy_over_the_mean_at_O_eV": 0.18, "atoms_within_3.5_Å_xyz": "O 0.00 0.00 0.00; Sn 0.75 0.58 1.80; Sn 0.25 0.76 -1.91; In -0.34 -2.04 -0.58; O -1.74 0.07 -2.03; O 0.70 -1.26 -2.34; O -1.01 1.60 2.11; O 2.65 -0.01 1.08; O -0.57 2.59 -1.32; O 1.45 2.40 0.99; O 1.25 -2.61 0.72; O 2.34 0.98 -1.64; O 0.04 -0.96 2.90; Zn -0.82 3.06 0.61; O -2.38 -2.31 -0.10; Zn -2.77 1.57 -1.39"}, "cell's_gap_eV": {"r²SCAN": 1.17, "HSE06": 2.24, "DD-PBE0": 2.99, "HISS": 3.19, "HSE06, relaxed": 2.33}, "calculated_static_permittivity_in_the_correction": 15.0, "charges": [{"charge": "+2", "starting_structures": "28", "film's_change": {"furthest_move": "In by 1.10 Å", "move_over_0.5_Å": "3 In and 3 O", "bonds_broken": "3 In–O", "bonds_made": "5 In–O and 1 Zn–O"}, "atoms_within_3.5_Å_xyz": "O 0.87 -0.99 -1.60; Sn 0.34 0.87 -2.07; In -0.40 -2.18 -0.51; Sn 0.91 0.81 2.08; O -1.59 0.07 -2.00; O 2.40 0.02 0.92; O -0.92 1.65 2.03; O -0.03 -0.82 2.74; O -0.50 2.55 -1.26; O 1.18 -2.68 0.83; O 1.49 2.52 1.05; O 2.36 1.24 -1.69; O -2.40 -2.13 0.05; Zn -0.88 3.16 0.62; Zn -2.80 1.51 -1.44", "formation_energy_eV": {"r²SCAN": 2.66, "HSE06": 2.75, "DD-PBE0": 3.44, "HISS": 3.82}, "of_which_the_images'_correction_in_r²SCAN_eV": 0.39, "a_lower_form_one_hop_away": {"hop": "the vacancy moves", "barrier_in_r²SCAN_eV": 0.23, "formation_energy_eV": {"r²SCAN": 2.09, "HSE06": 2.24, "DD-PBE0": 2.93, "HISS": 3.32}}}, {"charge": "+1", "starting_structures": "3, of which 3 gave electrons to the conduction band", "no_form": "r²SCAN found none here, and the hybrids weren't tried."}, {"charge": "0", "starting_structures": "29, of which 9 gave electrons to the conduction band", "trapped_electrons": {"of_the_highest_filled_level": "Sn with 5 O has 12% (and gains 0.46 e), Sn with 5 O has 10% (and gains 0.38 e), In with 4 O has 6% (and gains 0.18 e)", "closest_of_those_metals": "Sn–In at 3.19 Å, against 3.15 in the perfect film"}, "film's_change": {"furthest_move": "O by 0.21 Å"}, "atoms_within_3.5_Å_xyz": "Sn 0.77 0.59 1.83; Sn 0.31 0.78 -1.91; In -0.40 -2.06 -0.65; O -1.69 -0.03 -1.84; O 0.73 -1.26 -2.29; O 2.58 -0.02 0.99; O -1.02 1.58 2.05; O 1.17 -2.49 0.70; O -0.60 2.59 -1.31; O 1.47 2.40 0.98; O 0.01 -0.94 2.90; O 2.41 0.99 -1.67; Zn -0.84 3.10 0.61; O -2.40 -2.30 -0.06; Zn -2.74 1.56 -1.35", "trapped_electrons'_Kohn–Sham_level_eV": {"r²SCAN": 0.06, "HSE06": -0.22, "DD-PBE0": -0.85, "HISS": -0.44, "HSE06, relaxed": -0.57}, "formation_energy_eV": {"r²SCAN": 4.02, "HSE06": 3.94, "DD-PBE0": 4.02, "HISS": 4.64, "HSE06, relaxed": 3.91}}], "level_(+2/0)_from_the_conduction_edge_eV": {"r²SCAN": 0.68, "HSE06": 0.59, "DD-PBE0": 0.29, "HISS": 0.41}, "that_level_with_the_lower_forms_one_hop_away_eV": {"r²SCAN": 0.97, "HSE06": 0.85, "DD-PBE0": 0.55, "HISS": 0.66}, "stable_charge_at_the_conduction_edge,_before_any_hop": {"r²SCAN": "+2", "HSE06": "+2", "DD-PBE0": "+2", "HISS": "+2"}, "those_methods_agree_on_it": true, "notes": ["At charge +2, relaxing in HSE06 led to another structure, with a move of 0.9 Å, so that has no value.", "At charge 0, in r²SCAN and HSE06, the highest filled level lies over the conduction edge or within 0.3 eV of it, so in a larger cell the band may take its electrons.", "At charge 0, r²SCAN's search found a way under 0.2 eV high on which it gives electrons to the conduction band."], "note_on_the_runs": "A run of rough relaxations has up to four, with the time of all and the steps of the longest.", "run_times": ["rough r²SCAN relaxations of a search, in our DFT code, 27 runs (149 to 150 atoms): 99 to 2,806 s each on 4 vCPUs (AMD EPYC, Intel Xeon).", "relaxations with a learned potential, and not DFT, 2 runs (149 atoms): 6 s each on one shared H100.", "r²SCAN relaxation and single point, in our DFT code, 4 runs (149 to 150 atoms): 171 to 421 s each on 8 vCPUs (AMD EPYC, Intel Xeon).", "single points in HSE06, DD-PBE0, HISS, with the search for lower states, in our DFT code, 2 runs (149 atoms): 585 to 1,690 s each on 16 vCPUs (AMD EPYC, Intel Xeon).", "HSE06 relaxation and single point, in our DFT code, 2 runs (149 atoms): 344 to 477 s each on 16 vCPUs (AMD EPYC).", "the molecule O₂ in each method, in our DFT code (2 atoms): 66 s on one H200.", "r²SCAN force constants by finite differences, in our DFT code (150 atoms): 449 s on 8 vCPUs (Intel Xeon).", "single points in HSE06, DD-PBE0, HISS, with the search for lower states, in our DFT code (150 atoms): 36 s on one H100.", "HSE06 relaxation and single point, in our DFT code (150 atoms): 23 s on one H100.", "single points in r²SCAN, HSE06, DD-PBE0, HISS, with the search for lower states, in our DFT code (150 atoms): 4,268 s on 32 vCPUs (Intel Xeon).", "single points in HSE06, with the search for lower states, in our DFT code (150 atoms): 640 s on 32 vCPUs (AMD EPYC)."]}